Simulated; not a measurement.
{"material": "amorphous LaAlO₃", "defect": "Co in place of Al", "method": "These results are calculated by density functional theory, in the hybrid HSE06 unless a key names another functional. The film is modelled by 6 periodic cells, with no surface, which were chosen from 8 for a low energy and a wide gap. First the learned potential PET-MAD-S 1.6 quenched them from the melt at about 60 K/ps, with springs to keep hot anions from pairing. r²SCAN then aged each by keeping whichever of over 100 local disturbances lowered it, and r²SCAN+rVV10 relaxed it to zero stress. Plain r²SCAN then relaxed its atoms once more. Each site is a random Al atom of a cell. The film only relaxes about the defect, and isn't melted or annealed with it, so an impurity that was there during growth may be bonded otherwise. Our plane-wave PAW DFT code relaxed each charge at fixed volume and spin, first in r²SCAN (500 eV) from distorted starts and from the neighbouring charges' structures, and then in HSE06 (450 eV) from the best of those, at the k-point (¼, ¼, ¼), with Γ too for the band edges. Spin–orbit coupling and zero-point motion are left out. Charged cells have Kumagai and Oba's correction, and vertical levels that of Gake et al., both in our own code, with the film's dielectric constants from perturbation theory in r²SCAN, at Γ in one to three of its cells.", "known_error": "In our tests, mostly on vacancies, H and main-group guests in oxides and nitrides, a site's thermodynamic level in HSE06 moved by 0.05 eV in VASP at the same structures (root mean square), by 0.2 in a cell four times as large, and by 0.2 with 60% more starts, which moved a mean of six sites by 0.1. Most hardly moved, and a few by 1 eV or more. Those starts moved HSE06's vertical levels by 0.4 eV, and formation energies in both HSE06 and r²SCAN by 0.2, apart from two sites in Si₃N₄. Where we compared them, HSE06's gaps of such cells lay from about 1.5 eV under measured ones (SiO₂ and AlN) to about 1 over (Nb₂O₅), so whether a level near an edge is in a real film's gap isn't settled.", "check_against_measurements": "In HSE06, eleven vertical levels in amorphous oxides were 0.9 eV from measured absorption, photoemission and detrapping energies (root mean square), which misses our bar of 0.6, though an absorption also has the attraction that these leave out. The error in a change was 1.2 eV, against 2.1 for predicting none. HSE06's thermodynamic levels in two silicate glasses failed against redox potentials in melts: under 80% of pairs were in order, and changes were worse than predicting none. A melt compensates each charge and these cells don't, and the errors follow the defect's charge, by about 1 eV for each unit.", "definitions": "A level is the Fermi level at which two relaxed charges are equal in energy, whatever barrier lies between them. A vertical level keeps the atoms of its first charge, and has no attraction between electron and hole. Each method's edges are its own highest filled and lowest empty levels of the same cell with nothing added. They can be tail states, and they and the film's own traps can lie on the miscoordinated atoms that a fast quench leaves. U is the level at which a charge gains an electron less that at which it loses one. It is given only at sites where every carrier is on or beside the defect, and the spin on the Co changes in both steps with no bond between anions made or broken, so its mean needn't be the difference of the mean levels. A carrier counts as spread if under about half of it lies in a sphere of 15 atoms' volume. So small a cell can't hold a shallow, hydrogen-like state. A state with no unpaired electron is spin-restricted. Each method has its own state of each charge, which is the lowest that it found, except that one with a spread carrier has to be 0.7 eV lower to count, and one with a carrier trapped elsewhere 0.5 eV. Charges that weren't tried can be lower, as the film itself can trap further carriers. A bond is any contact within 0.45 Å of the covalent radii's sum that no third atom bridges at over 80°. Formation energies have the Fermi level at the method's own valence edge, and exchange atoms with fcc Co and fcc Al. They leave out what the glass itself gained, where undoing the defect shows a gain. If the Co held all the change, its formal valence would be the charge plus 3.", "charges_tried": ["+1", "0", "−1", "−2"], "sites": 6, "levels": [{"charges": "+1/0", "above_valence_edge_in_hse06_ev": {"mean": 0.85, "standard_deviation": 0.24, "sites": 6}, "below_conduction_edge_in_hse06_ev": {"mean": 4.42, "standard_deviation": 0.3, "sites": 6}, "above_valence_edge_by_site_in_hse06_ev": [0.71, 0.94, 0.87, 0.45, 1.13, 0.99], "above_valence_edge_in_r2scan_ev": {"mean": 0.69, "standard_deviation": 0.22, "sites": 6}}, {"charges": "0/−1", "above_valence_edge_in_hse06_ev": {"mean": 2.25, "standard_deviation": 0.18, "sites": 6}, "below_conduction_edge_in_hse06_ev": {"mean": 3.02, "standard_deviation": 0.22, "sites": 6}, "above_valence_edge_by_site_in_hse06_ev": [2.19, 2.41, 2.32, 1.93, 2.26, 2.39], "above_valence_edge_in_r2scan_ev": {"mean": 1.8, "standard_deviation": 0.2, "sites": 6}}, {"charges": "−1/−2", "above_valence_edge_in_hse06_ev": {"mean": 4.7, "standard_deviation": 0.22, "sites": 6}, "below_conduction_edge_in_hse06_ev": {"mean": 0.56, "standard_deviation": 0.27, "sites": 6}, "above_valence_edge_by_site_in_hse06_ev": [4.86, 4.73, 4.82, 4.32, 4.57, 4.92], "above_valence_edge_in_r2scan_ev": {"mean": 3.57, "standard_deviation": 0.18, "sites": 6}}], "vertical_levels": [{"from_charge": "+1", "to_charge": "0", "above_valence_edge_in_hse06_ev": {"mean": 2.14, "standard_deviation": 0.36, "sites": 6}, "below_conduction_edge_in_hse06_ev": {"mean": 3.13, "standard_deviation": 0.4, "sites": 6}, "above_valence_edge_by_site_in_hse06_ev": [1.86, 2.65, 1.94, 1.78, 2.53, 2.08]}, {"from_charge": "0", "to_charge": "+1", "above_valence_edge_in_hse06_ev": {"mean": -0.12, "standard_deviation": 0.06, "sites": 3}, "below_conduction_edge_in_hse06_ev": {"mean": 5.36, "standard_deviation": 0.12, "sites": 3}, "above_valence_edge_by_site_in_hse06_ev": [null, null, -0.16, null, -0.14, -0.05], "notes_on_hse06": ["At 3 of the 6 sites there is no value, as a carrier lay away from the defect, the orbital nearest the gap wasn't the defect's, the changed state wasn't found on it, or a calculation failed. The mean leaves such sites out.", "At 3 of the 6 sites it lies within the valence band."]}, {"from_charge": "0", "to_charge": "−1", "above_valence_edge_in_hse06_ev": {"mean": 3.52, "standard_deviation": 0.13, "sites": 6}, "below_conduction_edge_in_hse06_ev": {"mean": 1.75, "standard_deviation": 0.17, "sites": 6}, "above_valence_edge_by_site_in_hse06_ev": [3.47, 3.64, 3.56, 3.29, 3.53, 3.61]}, {"from_charge": "−1", "to_charge": "0", "above_valence_edge_in_hse06_ev": {"mean": 0.95, "standard_deviation": 0.24, "sites": 6}, "below_conduction_edge_in_hse06_ev": {"mean": 4.32, "standard_deviation": 0.28, "sites": 6}, "above_valence_edge_by_site_in_hse06_ev": [0.88, 1.15, 1.05, 0.52, 0.97, 1.15]}, {"from_charge": "−1", "to_charge": "−2", "above_valence_edge_in_hse06_ev": {"mean": 5.85, "standard_deviation": 0.01, "sites": 2}, "below_conduction_edge_in_hse06_ev": {"mean": -0.57, "standard_deviation": 0.13, "sites": 2}, "above_valence_edge_by_site_in_hse06_ev": [null, null, null, 5.85, 5.86, null], "notes_on_hse06": ["At 4 of the 6 sites there is no value, as a carrier lay away from the defect, the orbital nearest the gap wasn't the defect's, the changed state wasn't found on it, or a calculation failed. The mean leaves such sites out.", "At 2 of the 6 sites it lies within the conduction band."]}, {"from_charge": "−2", "to_charge": "−1", "above_valence_edge_in_hse06_ev": {"mean": 3.06, "standard_deviation": 0.31, "sites": 6}, "below_conduction_edge_in_hse06_ev": {"mean": 2.21, "standard_deviation": 0.35, "sites": 6}, "above_valence_edge_by_site_in_hse06_ev": [3.41, 2.79, 2.79, 3.03, 2.85, 3.47]}], "u_by_charge_in_hse06_ev": {"0": {"mean": 1.4, "standard_deviation": 0.14, "sites": 6}, "−1": {"mean": 2.45, "standard_deviation": 0.14, "sites": 6}}, "states_in_hse06": [{"charge": "+1", "sites_by_where_its_carriers_lie": {"on or beside the defect": 6}, "sites_where_it_is_the_lowest_of_the_charges_tried_somewhere_in_the_gap": 6, "sites_by_unpaired_electrons": {"5": 4, "3": 2}, "sites_by_element_with_most_spin": {"Co": 6}, "spin_on_the_added_Co_where_the_state_has_unpaired_electrons": {"mean": 3.0, "standard_deviation": 0.43, "sites": 6}, "bonds_of_the_added_Co": {"O": {"mean_number": 4.3, "mean_length_angstrom": 1.81}}, "formation_energy_in_r2scan_ev": {"mean": 4.85, "standard_deviation": 0.24, "sites": 6}}, {"charge": "0", "sites_by_where_its_carriers_lie": {"on or beside the defect": 6}, "sites_where_it_is_the_lowest_of_the_charges_tried_somewhere_in_the_gap": 6, "sites_by_unpaired_electrons": {"4": 6}, "sites_by_element_with_most_spin": {"Co": 6}, "spin_on_the_added_Co_where_the_state_has_unpaired_electrons": {"mean": 3.12, "standard_deviation": 0.03, "sites": 6}, "bonds_of_the_added_Co": {"O": {"mean_number": 4.2, "mean_length_angstrom": 1.87}}, "formation_energy_in_r2scan_ev": {"mean": 5.54, "standard_deviation": 0.12, "sites": 6}}, {"charge": "−1", "sites_by_where_its_carriers_lie": {"on or beside the defect": 6}, "sites_where_it_is_the_lowest_of_the_charges_tried_somewhere_in_the_gap": 6, "sites_by_unpaired_electrons": {"3": 6}, "sites_by_element_with_most_spin": {"Co": 6}, "spin_on_the_added_Co_where_the_state_has_unpaired_electrons": {"mean": 2.69, "standard_deviation": 0.03, "sites": 6}, "bonds_of_the_added_Co": {"O": {"mean_number": 4.2, "mean_length_angstrom": 1.98}}, "formation_energy_in_r2scan_ev": {"mean": 7.34, "standard_deviation": 0.26, "sites": 6}}, {"charge": "−2", "sites_by_where_its_carriers_lie": {"on or beside the defect": 6}, "sites_where_it_is_the_lowest_of_the_charges_tried_somewhere_in_the_gap": 6, "sites_by_unpaired_electrons": {"2": 6}, "sites_by_element_with_most_spin": {"Co": 6}, "spin_on_the_added_Co_where_the_state_has_unpaired_electrons": {"mean": 2.03, "standard_deviation": 0.08, "sites": 6}, "bonds_of_the_added_Co": {"O": {"mean_number": 3.5, "mean_length_angstrom": 2.02}}, "formation_energy_in_r2scan_ev": {"mean": 10.91, "standard_deviation": 0.42, "sites": 6}}], "film": {"cells": 6, "atoms_in_a_cell": {"Al": 21, "La": 21, "O": 63}, "atoms_of_all_its_cells_by_number_of_bonds_in_r2scan": {"Al": {"4": 109, "5": 17}, "La": {"5": 3, "6": 33, "7": 62, "8": 23, "9": 5}, "O": {"3": 127, "4": 239, "5": 12}}, "density_in_r2scan_rvv10_g_per_cm3": 4.96, "static_dielectric_constant_in_r2scan": 16.1, "electronic_dielectric_constant_in_r2scan": 3.51, "gap_in_hse06_ev": 5.27, "gap_in_r2scan_ev": 4.18, "cells_found_to_trap_one_hole_stably_with_nothing_added_in_hse06": "6 of 6", "level_of_that_hole_above_valence_edge_in_hse06_ev": {"mean": 0.91, "standard_deviation": 0.12, "sites": 6}, "cells_found_to_trap_one_electron_stably_with_nothing_added_in_hse06": "6 of 6", "level_of_that_electron_above_valence_edge_in_hse06_ev": {"mean": 4.81, "standard_deviation": 0.15, "sites": 6}}, "run_times": ["a batch of r²SCAN relaxations in our DFT code, 121 runs (105 atoms): 17 to 1,631 s each on 16 vCPUs (AMD EPYC, Intel Xeon).", "a batch of r²SCAN single points in our DFT code, 6 runs (105 atoms): 11 to 14 s each on 16 vCPUs (AMD EPYC).", "a batch of HSE06 relaxations in our DFT code, 40 runs (105 atoms): 78 to 2,585 s each on 16 vCPUs (AMD EPYC).", "a batch of HSE06 single points in our DFT code, 12 runs (105 atoms): 31 to 1,906 s each on 16 vCPUs (AMD EPYC)."]}